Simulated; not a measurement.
{"formula": "La2BiNiO6", "space_group": "P2_1/c", "property": "relaxed structure and formation energy", "method": {"name": "r²SCAN+U (U = 2.4 eV on Ni)", "program": "dft", "known_error": "On oxides and halides with a U in our tests, it missed measured formation enthalpies by 0.03 eV per atom and volumes by 1% on average. Its competing phases and elements may have used any of our builds. Put on one zero, their energies agreed within 0.13 meV per atom in nine of ten, but about one magnetic run in fifty ended in another state."}, "notes": ["A learned potential took the relaxation's first steps, and DFT finished it. No distortion of lower symmetry was looked for, except any that an order of spins or orbitals brings, so the crystal may be unstable against one.", "The values with spin–orbit coupling rest on a further run, with no atom moved and the spins started along c. All the others leave it out. In our tests on four compounds of Pb, formation energies lay 0.12 eV per atom below measured enthalpies on average without the coupling, and 0.03 below with it.", "The hull is built from a list of measured and predicted phases of these elements, in the same method. Most of those were relaxed by a learned potential and then loosely by DFT, which in a few left the potential's cell as it was.", "The energies of the metals with a U, and of O₂, F₂ and Cl₂, each have a shift that is fitted to measured formation enthalpies.", "A label such as O1 counts that element's sites, in the structure's order.", "Our list of phases has no other structure of this formula, so none was compared.", "r²SCAN+U can choose the wrong magnetic order, or give one to a crystal that really has none."], "caution": "Some of these results are doubtful; see the notes after them.", "values": {"formation_energy_eV_per_atom": -2.466, "energy_above_hull_meV_per_atom": 100, "band_gap_eV": 0.0, "states_at_fermi_level_per_eV_per_atom": 0.07, "unenhanced_sommerfeld_coefficient_mJ_per_K2_per_mol_of_atoms": 0.18, "density_g_per_cm3": 7.63, "volume_Å3_per_atom": 13.96, "magnetic_order": "ferromagnetic", "kind_of_order_is_decided_in_this_method": true, "net_moment_μB_per_formula_unit": 1.03, "formation_energy_with_spin_orbit_eV_per_atom": -2.42, "band_gap_with_spin_orbit_eV": 0.0, "states_at_fermi_level_with_spin_orbit_per_eV_per_atom": 0.08, "dimensions_of_bonding": 3, "is_polar": false, "nearest_neighbours_Å": {"Ni–O": 2.08, "Bi–O": 2.23, "La–O": 2.39}, "neighbours": {"La": "8 O at 2.39 to 2.96 Å [1 more O at 3.45 Å]", "Bi": "6 O (2 at 2.23 and 4 at 2.24 Å) [BiO₆ octahedron, angles 87 to 93°]", "Ni": "6 O (2 at 2.08, 2 at 2.09 and 2 at 2.10 Å) [NiO₆ octahedron]", "O1": "1 Ni at 2.09 Å, 1 Bi at 2.24 Å and 2 La at 2.39 and 2.50 Å", "O2": "1 Ni at 2.08 Å, 1 Bi at 2.24 Å and 3 La (1 at 2.41, 1 at 2.70 and 1 at 2.96 Å)", "O3": "1 Ni at 2.10 Å, 1 Bi at 2.23 Å and 3 La (1 at 2.43, 1 at 2.69 and 1 at 2.91 Å)"}, "shortest_distances_of_other_pairs_Å": {"La–Ni": 3.34, "La–Bi": 3.35, "La–La": 3.99}, "lowest_mixture_of_other_formulas": [{"formula": "La3BiO7", "space_group": "Cmcm", "share_of_atoms": 0.55, "formation_energy_eV_per_atom": -3.023, "structure_is_from": "Alexandria"}, {"formula": "NiO", "space_group": "Fm-3m", "share_of_atoms": 0.2, "formation_energy_eV_per_atom": -1.234, "structure_is_from": "the Materials Project"}, {"formula": "La3Bi5O12", "space_group": "I-43m", "share_of_atoms": 0.2, "formation_energy_eV_per_atom": -2.34, "structure_is_by_analogy": true}, {"formula": "La2O3", "space_group": "P-3m1", "share_of_atoms": 0.05, "formation_energy_eV_per_atom": -3.771, "structure_is_from": "the Materials Project"}], "energy_above_that_mixture_meV_per_atom": 100}, "structure": {"cell": {"a": 5.712, "b": 5.952, "c": 9.93, "beta": 124.21}, "sites": [["La", "4e", 0.2681, 0.0572, 0.7509], ["Bi", "2a", 0, 0, 0], ["Ni", "2d", 0.5, 0, 0.5], ["O", "4e", 0.1491, 0.0422, 0.2607], ["O", "4e", 0.2635, 0.6916, 0.0576], ["O", "4e", 0.3724, 0.2067, 0.0591]], "relaxed_in": "r²SCAN+U (U = 2.4 eV on Ni)", "before_relaxation": {"source": "a calculated one from the Alexandria database", "space_group": "P2_1/c", "cell": {"a": 5.748, "b": 5.998, "c": 10.014, "beta": 123.94}, "sites": [["La", "4e", 0.2708, 0.0586, 0.7514], ["Bi", "2a", 0, 0, 0], ["Ni", "2d", 0.5, 0, 0.5], ["O", "4e", 0.1414, 0.0477, 0.2603], ["O", "4e", 0.2683, 0.6911, 0.0622], ["O", "4e", 0.3764, 0.2066, 0.0625]]}}, "notes_on_the_results": {"notes": ["The states at the Fermi level are averaged over about 0.1 eV. Its bands overlap so little that this average may be what gives it most of them, so they and the Sommerfeld coefficient are only rough.", "Through its 8 O, La shares faces with 1 Bi and 1 Ni, edges with 4 La, 2 Bi and 2 Ni, and corners with 6 La, 1 Bi and 1 Ni. Through its 6 O, Bi shares faces with 2 La, edges with 4 La, and corners with 2 La and 6 Ni. Through its 6 O, Ni shares faces with 2 La, edges with 4 La, and corners with 2 La and 6 Bi.", "The formation energy is relative to double hcp La, rhombohedral Bi, Ni's fitted energy and O₂'s fitted energy.", "Occupations of the d shells' natural orbitals, out of 1 for each spin, with U = 2.4 eV on Ni: Ni, majority 1.00 × 2, 0.99, 0.98, 0.97 and minority 1.00, 0.99 × 2, 0.17, 0.16.", "The electrons with a U may settle in several states, and this is the lowest that a search found in this cell.", "It has no gap, as the valence and conduction bands overlap, by at least 0.11 eV.", "With spin–orbit coupling it has no gap, as the valence and conduction bands, of both spins together, overlap by at least 0.12 eV. Without it there is none, as they overlap by at least 0.11 eV. The two overlaps come from different k-points, so a change in them needn't all be the coupling's.", "The crystal comes out as a metal with its U, which suits insulators: a U favours moments, and an order of charges or orbitals that would open a gap can be missed."]}, "run_times": {"relaxation_and_ground_state": ["The learned potential PET-OMat, first guess at the structure, which DFT may not use (20 atoms): 9 s on 4 vCPUs (AMD EPYC).", "r²SCAN+U single point, 5 runs (20 atoms): from 13 s (24 k-points, spin-polarised, light settings) to 28 s (36 k-points, spin-polarised) on 4 vCPUs (AMD EPYC), summing to 1.7 min.", "r²SCAN+U single point, 17 runs (spin-polarised): from 12 s (20 atoms, 72 k-points, light settings) to 2.7 min (40 atoms, 168 k-points) on 16 vCPUs (AMD EPYC), summing to 10 min.", "r²SCAN+U search for the lowest filling of the orbitals, 2 runs (20 atoms, 12 k-points, spin-polarised, light settings): 23 to 81 s each on 4 vCPUs (AMD EPYC).", "r²SCAN+U relaxation, 3 runs (spin-polarised): from 62 s (40 atoms, 36 k-points, 5 steps) to 4.0 min (40 atoms, 80 k-points, 5 steps) on 16 vCPUs (AMD EPYC), summing to 6.1 min.", "r²SCAN+U single point with band energies, 5 runs (20 atoms, 336 k-points, spin-polarised): from 41 s (bands at 10 k-points) to 67 s (bands at 256 k-points) on 16 vCPUs (AMD EPYC), summing to 4.1 min.", "r²SCAN+U single point with density of states (20 atoms, 80 k-points, 640-point k-mesh for the density of states, spin-polarised): 38 s on 16 vCPUs (AMD EPYC).", "r²SCAN+U+SOC single point with density of states (20 atoms, 80 k-points, 640-point k-mesh for the density of states): 9.2 min on 16 vCPUs (AMD EPYC).", "r²SCAN+U+SOC single point with band energies (20 atoms, 80 k-points, bands at 15 k-points): 3.8 min on 16 vCPUs (AMD EPYC).", "Together these used 9.3 vCPU-hours."]}}